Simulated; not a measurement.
{"formula": "Tl4CaU3O12", "space_group": "Im-3m", "property": "relaxed structure and formation energy", "method": {"name": "r²SCAN", "program": "dft", "known_error": "On compounds of Pa to Cm in our tests, with or without rVV10, it missed over 50 measured formation enthalpies by 0.07 to 0.08 eV per atom and 147 volumes by 2.2% on average. Its competing phases and elements may have used any of our builds. Put on one zero, their energies agreed within 0.13 meV per atom in nine of ten, but about one magnetic run in fifty ended in another state."}, "notes": ["A learned potential took the relaxation's first steps, and DFT finished it. No distortion of lower symmetry was looked for, except any that an order of spins or orbitals brings, so the crystal may be unstable against one.", "The values with spin–orbit coupling rest on a further run, with no atom moved. All the others leave it out. With Pa to Cm we haven't tested the coupling's effect on the formation energy against measurement, and it can differ much between functionals and between programs.", "The hull is built from a list of measured and predicted phases of these elements, in the same method. Most of those were relaxed by a learned potential and then loosely by DFT, which in a few left the potential's cell as it was.", "In our tests the cohesive energies of Th to Cm missed by up to 1 eV per atom.", "Without spin–orbit coupling, which lowers free atoms of Tl, Pb, Bi and Po, the cohesive energy is too high.", "A label such as O1 counts that element's sites, in the structure's order.", "The formation energy is relative to hcp Tl, fcc Ca, α-U and O₂ molecules.", "Our list of phases has no other structure of this formula, so none was compared.", "Uranium has no stable isotope, so this crystal is radioactive.", "Where empty 5f levels set the gap, that in r²SCAN can be far narrower than a hybrid functional's, and we haven't tested it against measurement.", "With spin–orbit coupling a gap in r²SCAN is usually too narrow, so it needn't be nearer the real one than the gap without."], "caution": "Some of these results are doubtful; see the notes after them.", "structure": {"cell": {"a": 8.67}, "sites": [["Tl", "8c", 0.25, 0.25, 0.25], ["Ca", "2a", 0, 0, 0], ["U", "6b", 0, 0.5, 0.5], ["O", "12d", 0.25, 0, 0.5], ["O", "12e", 0.2751, 0, 0]], "relaxed_in": "r²SCAN", "before_relaxation": {"source": "a calculated one from the Alexandria database", "space_group": "Im-3m", "cell": {"a": 8.744}, "sites": [["Tl", "8c", 0.25, 0.25, 0.25], ["Ca", "2a", 0, 0, 0], ["U", "6b", 0, 0.5, 0.5], ["O", "12d", 0.25, 0, 0.5], ["O", "12e", 0.275, 0, 0]]}}, "values": {"formation_energy_eV_per_atom": -2.628, "energy_above_hull_meV_per_atom": 7, "cohesive_energy_eV_per_atom": 5.67, "band_gap_eV": 1.83, "density_g_per_cm3": 8.99, "volume_Å3_per_atom": 16.29, "magnetic_order": "none", "formation_energy_with_spin_orbit_eV_per_atom": -2.625, "band_gap_with_spin_orbit_eV": 1.48, "dimensions_of_bonding": 3, "is_polar": false, "nearest_neighbours_Å": {"U–O": 1.95, "Ca–O": 2.39, "Tl–O": 3.07}, "neighbours": {"Tl": "12 O at 3.07 Å [TlO₁₂ cuboctahedron]", "Ca": "6 O at 2.39 Å [CaO₆ octahedron]", "U": "6 O (2 at 1.95 and 4 at 2.17 Å) [UO₆ octahedron, uneven bonds]", "O1": "2 U at 2.17 Å (180° apart) and 4 Tl at 3.07 Å", "O2": "1 U at 1.95 Å, 1 Ca at 2.39 Å and 4 Tl at 3.07 Å"}, "shortest_distances_of_other_pairs_Å": {"Tl–Ca": 3.75, "Tl–U": 3.75}, "lowest_mixture_of_other_formulas": [{"formula": "Tl2UO4", "space_group": "Cmce", "share_of_atoms": 0.7, "formation_energy_eV_per_atom": -2.272, "structure_is_from": "our own calculations"}, {"formula": "CaUO4", "space_group": "R-3m", "share_of_atoms": 0.3, "formation_energy_eV_per_atom": -3.479, "structure_is_from": "the Materials Project"}], "energy_above_that_mixture_meV_per_atom": 7}, "notes_on_the_results": {"notes": ["Through its 12 O, Tl shares faces with 6 Tl, 2 Ca and 6 U, and corners with 12 Tl. Through its 6 O, Ca shares faces with 8 Tl, and corners with 6 U. Through its 6 O, U shares faces with 8 Tl, and corners with 2 Ca and 4 U (U–O–U 180°).", "No moments survive from a start with parallel spins.", "Whether the band gap is direct is left open, since the calculated cell is nearly 4 copies of a smaller one, whose bands it folds together."]}, "run_times": {"relaxation_and_ground_state": ["The learned potential PET-OMat, first guess at the structure, which DFT may not use (20 atoms): 9 s on 4 vCPUs (AMD EPYC).", "r²SCAN single point, 3 runs (20 atoms): from 9 s (3×3×3 k-mesh) to 14 s (5×5×5 k-mesh) on 4 vCPUs (Intel Xeon), summing to 37 s.", "r²SCAN relaxation (20 atoms, 3×3×3 k-mesh, 5 steps): 43 s on 4 vCPUs (Intel Xeon).", "r²SCAN single point with band energies, 2 runs (20 atoms, 3×3×3 k-mesh): 13 s (bands at 4 k-points) and 20 s (bands at 20 k-points) on 4 vCPUs (Intel Xeon).", "r²SCAN+SOC single point with band energies, 2 runs (20 atoms, 3×3×3 k-mesh): 11 s (with a search for the band edges over many further k-points) and 14 s (bands at 9 k-points) on 16 vCPUs (Intel Xeon).", "Together these used 15 vCPU-minutes."]}}